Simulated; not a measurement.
{"formula": "La3AgSiSe7", "space_group": "P6_3", "property": "point defect", "of": {"defect": "Mg on La's site"}, "method": {"name": "HSE06 supercell at one k-point, with the atoms held where r²SCAN left them after a search in PBEsol, and corrected for its size", "program": "VASP 6.6.1, with our DFT code for the band gap and the permittivities, and pydefect 0.10.1 for the correction"}, "notes": ["Charges from +3 to −1 were calculated, in a supercell of 48 atoms whose images lie 10.9 Å apart. There, at one mean-value k-point, away from Γ, VASP relaxed 14 defect structures with PBEsol, and then, with r²SCAN, the best at each charge that the defect held. A relaxation stops, often at its first step in the second functional, once it is predicted to gain under 4 meV more in the first or 8 meV in the second, and that gain is counted. One that runs out of steps may have up to 50 meV left. The size correction (after Kumagai and Oba) uses a static permittivity of 15.5 to 16.1 by axis.", "This Mg has no valence electron left to give once the defect's charge is −1, so at +1 the further holes are on the host's atoms. Only the nearest neighbours are listed, so longer bonds may be left out.", "The remaining notes are on the crystal's structure and ground state.", "r²SCAN puts Cu's and Ag's filled d levels too high, so such a compound's gap is typically 0.6 to 1.1 eV too narrow, and can close."], "caution": "Some of these results are doubtful; see the notes after them.", "values": {"host_band_gap_eV": 2.36, "stable_charges": null, "transition_levels": [{"charges": "+1/-1", "above_valence_band_eV": null, "below_conduction_band_eV": null}]}, "structure": {"cell": {"a": 10.9, "c": 6.103}, "sites": [["Ag", "2a", 0, 0, 0], ["La", "6c", 0.1247, 0.3578, 0.4606], ["Si", "2b", "1/3", "2/3", 0.8696], ["Se", "2b", "1/3", "2/3", 0.2381], ["Se", "6c", 0.0916, 0.266, 0.9745], ["Se", "6c", 0.1125, 0.5884, 0.7249]], "relaxed_in": "r²SCAN", "starting_structure": "a measured one from the Crystallography Open Database"}, "ground_state": {"method": "r²SCAN", "program": "our DFT code", "energy_above_hull_meV_per_atom": 0, "magnetic_order": "none"}, "notes_on_the_results": {"notes": ["VASP then ran HSE06 on three of the defect's structures and on the perfect cell, with the atoms held. Those are the states that were stable in r²SCAN or might become so, and the hybrid hasn't tested any other charge. The valence-band top is the perfect cell's highest level, moved by r²SCAN's step from its k-point to the true top, and the gap of 2.4 eV is HSE06's by our DFT code.", "As the Fermi level rises through the gap, the defect's charge seems to go from +1 to −1. (+1/−1) isn't settled: at a charge of 0, the search for a trapped hole found only one that has at most a quarter of its orbital on any one atom, and whose depth this method can't give. Such a carrier can still be a small polaron that one atom shares with its neighbours. By r²SCAN or r²SCAN+rVV10, with the self-interaction taken out, most that we examined had over two thirds of their orbital on seven atoms. Whatever that state's energy, the charges +1 and −1 cross 0.25 eV above the valence-band top and 2.11 eV below the conduction-band bottom, so the acceptor level is at least that deep. The charge of +1 may not be stable at all, since the state at a charge of 0 may lie lower.", "Counting from the valence-band top, the study from r²SCAN's energies, in the same gap, has (+1/−1) unsettled at 0.16 eV.", "At a charge of −1, it has 5 Se at 2.66 to 2.96 Å and 1 Ag at 3.18 Å, where La had 8 Se at 3.05 to 3.27 Å and 1 Ag at 3.44 Å (of which 3 Se are now 3.67 to 3.98 Å away), and lies 0.8 Å off the site. At a charge of +1, it has 6 Se at 2.65 to 3.02 Å and 1 Ag at 3.52 Å, where La had 8 Se at 3.05 to 3.27 Å and 1 Ag at 3.44 Å (of which 2 Se are now 3.51 to 3.73 Å away), and lies 0.6 Å off the site, and 2 Se atoms have moved 0.7 to 0.9 Å towards the defect's site, and two Se have formed a bond of 2.44 Å.", "Much of the conduction-band bottom lies on La, whose 4f levels r²SCAN misplaces, so the defect's levels are less sure than usual.", "The remaining notes are on the crystal's structure and ground state.", "Its volume ends 8% larger than in the measured structure from which it began, which is beyond the usual error."], "on_the_method": {"known_error": "Only two deep acceptors' levels were checked, which were 0.06 and 0.13 eV deeper than measured."}}, "run_times": {"this_property": ["Our DFT code, r²SCAN single point (24 atoms, 36 k-points): 45 s on 4 vCPUs (Intel Xeon).", "Our DFT code, HSE06 single point with band energies (24 atoms, 36 k-points, bands at 2 k-points): 6.8 min on 32 vCPUs (Intel Xeon).", "Our DFT code, r²SCAN single point with band energies (24 atoms, 45 k-points, bands at 4 k-points): 52 s on 4 vCPUs (Intel Xeon).", "Our DFT code, r²SCAN DFPT Γ-point phonons, permittivity and Born charges with their ground state (24 atoms, 45 k-points, further k-points of its own for the field's response): 3.1 min on 16 vCPUs (AMD EPYC).", "pydefect, finite-size charge corrections, 26 runs: 2 to 4 s each on 4 vCPUs (AMD EPYC), summing to 61 s.", "Its runs, timed or not, include those on the perfect crystal, and the semilocal search for the defect's structures."]}}